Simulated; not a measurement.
{"formula": "LaRhGeSi2", "space_group": "I4mm", "property": "electric field gradients and quadrupole couplings", "method": {"name": "r²SCAN", "program": "dft", "known_error": "In our tests on 74 crystals, 83 quadrupole couplings of various elements lay typically 10% from the measured ones, and within 25% four times in five, though small ones can be far off."}, "notes": ["The gradients are for atoms at rest. Vzz is the tensor's principal value of largest size. A coupling is the size of eQVzz/h, for the isotope's tabulated quadrupole moment Q (Stone, IAEA, INDC(NDS)-0833, 2021)."], "caution": "Some of these results are doubtful; see the notes after them.", "values": {"sites": {"La": {"Vzz_1e21_V_per_m2": 0.76, "asymmetry": 0.0, "Vzz_axis": "along c (towards a neighbouring Rh)", "isotope": "139La", "quadrupole_coupling_size_MHz": 3.77, "highest_NQR_line_MHz": 0.808}, "Rh": {"Vzz_1e21_V_per_m2": -2.66, "asymmetry": 0.0}, "Ge": {"Vzz_1e21_V_per_m2": -6.87, "asymmetry": 0.0, "isotope": "73Ge", "quadrupole_coupling_size_MHz": 32.6, "highest_NQR_line_MHz": 5.43}, "Si": {"Vzz_1e21_V_per_m2": 6.08, "asymmetry": 0.17}}}, "structure": {"cell": {"a": 4.312, "c": 10.027}, "sites": [["La", "2a", 0, 0, 0], ["Rh", "2a", 0, 0, 0.3371], ["Ge", "2a", 0, 0, 0.5838], ["Si", "4b", 0, 0.5, 0.2384]], "relaxed_in": "r²SCAN", "starting_structure": "a calculated one from the Open Quantum Materials Database"}, "ground_state": {"method": "r²SCAN", "program": "dft", "energy_above_hull_meV_per_atom": 0, "magnetic_order": "none"}, "notes_on_the_results": {"notes": ["At Rh, Ge and Si, a coarser mesh of k-points may change the gradient by up to a quarter, or by 0.04 × 10²¹ V/m² where it is small."]}, "run_times": {"this_property": ["r²SCAN single point with electric field gradients, 2 runs (5 atoms): 15 s (2,025 k-points) and 35 s (4,608 k-points) on 4 vCPUs (AMD EPYC)."]}}